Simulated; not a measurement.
{"formula": "ZnInGaO4", "space_group": "R3m", "property": "a dopant's or impurity's charge states, levels and formation energy", "of": {"defect": "Co on Ga's site"}, "series": ["Guests on Ga's site in ZnInGaO4 (R3m)", "Co on Ga's site in different crystals"], "results": {"r²SCAN": {"method": {"name": "r²SCAN supercell at one k-point, searched from several starting structures in PBEsol, corrected for its size, and set against HSE06's band edges", "program": "VASP 6.6.1 for the supercells and the alignment of the band edges, and our DFT code for the host's permittivities, gap in HSE06 and competing phases, with our own scripts for the search, the relaxations and the size correction", "known_error": "As it's run here, against 45 measured levels of 3d metals on a site (19 in Si or Ge), this method was 0.21 eV off on average, or 17% of the gap (101% at worst), and mostly too high, where guessing mid-gap is 24% off. Any that it didn't find in the gap (8) count as at its edge. That missed our pass mark, since it often mistook the change from one guest to another. As it's run here, 30 levels of 3d metals were 0.19 eV from measured ones on average, or 22% of their mean depth, and mostly too high. Any that it didn't find in the gap (1) count as at its edge. The tests of the method as it's run here weren't blind: the calculation, and our rules for which values count, were refined after results on those cases had been seen, though nothing was fitted to them. With earlier builds and no larger supercell, a blind test passed our mark on 28 levels of Ti to Cu, nearly all in tetrahedral semiconductors, whose depths were 0.18 eV from measured ones on average (21% of the mean depth), though both in gaps of over 3.5 eV were 0.8 eV too high. Formation energies were checked only for 8 interstitial 3d metals in Si, and were 0.43 eV (16%) from measured ones on average, and mostly too low.", "formation_energies": "They are VASP's, all lowered by 0.02 eV, which is our DFT code's difference from it on single points at a charge of 0, each with its own elements. That is because VASP's PAW files here are lighter."}, "values": {"host_band_gap_in_HSE06_eV": 3.03, "stable_charges": [2, 1, 0, -1], "transition_levels": [{"charges": "+2/+1", "above_valence_band_eV": 0.45, "below_conduction_band_eV": 2.58}, {"charges": "+1/0", "above_valence_band_eV": 1.17, "below_conduction_band_eV": 1.85}, {"charges": "0/-1", "above_valence_band_eV": 2.48, "below_conduction_band_eV": 0.54}], "formation_energy_with_fermi_level_at_valence_band_top_eV": {"+2": -0.78, "+1": -0.32, "0": 0.85, "-1": 3.33}, "formation_energy_with_fermi_level_in_mid_gap_eV": 0.85, "growth_for_these_energies": {"favours_the_defect": "most", "chemical_potentials_from_elements_at_0_K_eV": {"Co": -2.0, "Ga": -3.76}, "in_equilibrium_with": ["the phases into which the crystal would decompose, in its place", "solid ZnCo₂O₄ from the Materials Project", "solid ZnGa₂O₄ from the Materials Project"]}, "unpaired_electrons": {"+2": 4, "+1": 3, "0": null, "-1": 3}, "capture_of_a_carrier": {"charge_before": 1, "captures": "electron", "zero_phonon_line_eV": 1.85, "relaxation_energy_eV": 1.07, "mean_phonon_energy_meV": 50, "huang_rhys_factor": 21.6, "classical_barrier_to_nonradiative_capture_eV": 0.14, "emission_peak_if_radiative_eV": 0.78, "emission_width_at_300_K_eV": 0.63}, "further_charges_may_be_stable": true}, "bader_charges": {"method": "Bader's partition of r²SCAN's density in our DFT code, on VASP's structures and spins, in units of e. They are usually much smaller than formal charges.", "by_the_cell's_charge": {"+2": {"guest": 1.76, "atom_that_it_replaces": 1.99, "nearest_neighbours": [{"element": "O", "count": 5, "mean_charge": -1.13, "in_the_perfect_crystal": -1.33}]}, "+1": {"guest": 1.7, "atom_that_it_replaces": 1.99, "nearest_neighbours": [{"element": "O", "count": 5, "mean_charge": -1.19, "in_the_perfect_crystal": -1.33}]}, "0": {"guest": 1.55, "atom_that_it_replaces": 1.99, "nearest_neighbours": [{"element": "O", "count": 5, "mean_charge": -1.25, "in_the_perfect_crystal": -1.33}]}, "−1": {"guest": 1.35, "atom_that_it_replaces": 1.99, "nearest_neighbours": [{"element": "O", "count": 5, "mean_charge": -1.33, "in_the_perfect_crystal": -1.33}]}}}, "second_code": {"method": "Our DFT code repeated the stable states in r²SCAN as single points on VASP's structures and spins, with its own PAW files and its own energies of the elements. It then searched each for a lower electronic state, with the spin free and the atoms held. The structures, the band edges, any change in a larger supercell and any hydrogen-like estimate are taken from the first calculation, so those aren't checked.", "levels_above_valence_band": {"(+2/+1)": {"VASP_eV": 0.45, "dft_eV": 0.46, "difference_as_percent_of_the_gap": 0.3}, "(+1/0)": {"VASP_eV": 1.17, "dft_eV": 1.22, "difference_as_percent_of_the_gap": 1.5}, "(0/−1)": {"VASP_eV": 2.48, "dft_eV": 2.49, "difference_as_percent_of_the_gap": 0.3}}, "formation_energy_from_the_elements_in_mid_gap": {"VASP_eV": 2.64, "dft_eV": 2.61, "difference_as_percent": -0.9}, "search_by_charge": {"+2": "It found no state more than 0.05 eV lower.", "+1": "It found no state more than 0.05 eV lower.", "0": "It found no state more than 0.05 eV lower.", "−1": "It found no state more than 0.05 eV lower."}}}, "HSE06": {"method": {"name": "HSE06 supercell at one k-point, with the atoms relaxed from where r²SCAN left them after a search in PBEsol, and also from where the other hybrid did, and corrected for its size", "program": "Our DFT code, after the semilocal runs in VASP 6.6.1, with our own scripts for the search, the relaxations and the size correction", "known_error": "As it's run here, against 45 measured levels of 3d metals on a site (19 in Si or Ge), this method was 0.18 eV off on average, or 16% of the gap (101% at worst), where guessing mid-gap is 24% off. Any that it didn't find in the gap (7) count as at its edge. That missed our pass mark, since it often mistook the change from one guest to another. As it's run here, 30 levels of 3d metals were 0.18 eV from measured ones on average, or 21% of their mean depth. Any that it didn't find in the gap (5) count as at its edge. The tests of the method as it's run here weren't blind: the calculation, and our rules for which values count, were refined after results on those cases had been seen, though nothing was fitted to them."}, "values": {"host_band_gap_eV": 3.06, "stable_charges": [1, 0, -1], "transition_levels": [{"charges": "+1/0", "above_valence_band_eV": 0.59, "below_conduction_band_eV": 2.46}, {"charges": "0/-1", "above_valence_band_eV": 2.06, "below_conduction_band_eV": 1.0}], "capture_of_a_carrier": {"charge_before": -1, "captures": "hole", "zero_phonon_line_eV": 2.06, "relaxation_energy_eV": 1.1, "mean_phonon_energy_meV": 61, "huang_rhys_factor": 18.0, "classical_barrier_to_nonradiative_capture_eV": 0.21, "emission_peak_if_radiative_eV": 0.96, "emission_width_at_300_K_eV": 0.67}}}, "DD-RSH-CAM": {"method": {"name": "DD-RSH-CAM supercell at one k-point, with the atoms relaxed from where r²SCAN left them after a search in PBEsol, and also from where the other hybrid did, and corrected for its size", "program": "Our DFT code, after the semilocal runs in VASP 6.6.1, with our own scripts for the search, the relaxations and the size correction", "known_error": "As it's run here, against 42 measured levels of 3d metals on a site (19 in Si or Ge), this method was 0.23 eV off on average, or 19% of the gap (89% at worst), where guessing mid-gap is 24% off. Any that it didn't find in the gap (7) count as at its edge. That missed our pass mark, since it often mistook the change from one guest to another. It gave no value for 3 more. As it's run here, 27 levels of 3d metals were 0.44 eV from measured ones on average, or 51% of their mean depth. We count that as a miss. Any that it didn't find in the gap (7) count as at its edge. It gave no value for 3 more, which may be the harder ones. The tests of the method as it's run here weren't blind: the calculation, and our rules for which values count, were refined after results on those cases had been seen, though nothing was fitted to them."}, "values": {"host_band_gap_eV": 4.49, "stable_charges": null, "transition_levels": [{"charges": "+1/0", "above_valence_band_eV": null, "below_conduction_band_eV": null}, {"charges": "0/-1", "above_valence_band_eV": null, "below_conduction_band_eV": null}]}}}, "agreement": "The functionals r²SCAN and HSE06 agree that this defect can turn positive (a donor level) or negative (an acceptor level), but not on its charges: in r²SCAN it is stable at a charge of +2, +1, 0 and −1; in HSE06 at +1, 0 and −1. A level counts here however deep it is, and needn't dope the crystal. Further charges may be stable in r²SCAN. The defect has no settled list of charges in DD-RSH-CAM. Of the levels that can be compared, (+1/0) differs most: r²SCAN and HSE06 put it 39% and 19% of the way up their gaps, and differ by 20% of the gap. Levels that aren't settled in DD-RSH-CAM are left out of this comparison, and may differ more. These results aren't independent: the hybrids start from r²SCAN's structures and spins, or from each other's, and try no other charge, and r²SCAN takes HSE06's band edges. At a charge of +4 and +1 the two hybrids ended in different structures. Each tried the other's only where its notes say so, and no value of r²SCAN's comes from either. At a charge of +4 their spins differ, with a net moment of 0 μB in r²SCAN, 2 μB in HSE06 and 2 μB in DD-RSH-CAM. At a charge of 0 their spins differ, with a net moment of 2 μB in r²SCAN, 2 μB in HSE06 and 4 μB in DD-RSH-CAM.", "formation_energy_from_the_elements_in_mid_gap": {"about": "The guest comes from its element at 0 K, and any atom that it replaces returns to its own, so no compound limits their chemical potentials. The Fermi level is in the middle of HSE06's gap, and each method has its own lowest charge there. The elements have r²SCAN's structures and magnetic orders in each method, but for weak moments and moves worth under 0.05 eV, and any change that r²SCAN found in a larger supercell is added in each. Unless it's noted otherwise, the r²SCAN and rev-vdW-DF2 values are VASP's, shifted by our DFT code's difference from it on single points in r²SCAN. The HSE06 value comes from the same code and supercells as its levels, with no dispersion forces. The rev-vdW-DF2 value comes from single points in VASP on r²SCAN's structures and spins, at each charge within 0.5 eV of the lowest in r²SCAN. HSE06's and rev-vdW-DF2's formation energies haven't been checked against measurements. HSE06's value rests on elemental Co, and a hybrid is poorly suited to a magnetic metal.", "r²SCAN": {"program": "VASP, shifted towards our DFT code", "charge": 0, "energy_eV": 2.61}, "HSE06": {"program": "our DFT code", "charge": 0, "energy_eV": 1.99, "by_charge_with_fermi_level_at_valence_band_top_eV": {"+1": 1.4, "0": 1.99, "−1": 4.05}}, "rev-vdW-DF2": {"program": "VASP, shifted towards our DFT code", "charge": 0, "energy_eV": 2.89}, "agreement": {"on_the_sign": "they agree", "spread_eV": 0.9, "spread_as_percent_of_the_mean_size": 36}}, "explaining_quantities": {"about": "These are for the first supercell, and the charges that came out stable, except those whose energy is only an estimate. Each functional relaxes from the last one's structure, and stops once it's predicted to gain under 8 meV more (16 in r²SCAN, after its first step), so distances may be a few hundredths of an Å off its own minimum, or still the last one's. One k-point can split bonds that should be equal, by as much as 6% for a soft centre in a narrow gap, and so a splitting of that size doesn't show a real distortion. A guest's move off its site may be false too. Orbitals are Kohn–Sham ones at the supercell's one k-point, which misses the band edges, and count from that functional's own valence-band top with no correction for the cell's charge, so they aren't transition levels. The nearest atoms needn't all be bonded.", "host_band_edges_on_r²SCAN's_structure_with_the_mean_potentials_aligned": {"r²SCAN": {"valence_band_top_eV": 0.0, "conduction_band_bottom_eV": 1.76}, "HSE06": {"valence_band_top_eV": -0.96, "conduction_band_bottom_eV": 2.07}}, "host_static_permittivity_in_r²SCAN_principal_values": [9.4, 9.4, 13.0], "r²SCAN": {"moments_and_shares": "within VASP's atomic spheres", "nearest_atoms_of_the_replaced_atom_Å": {"O": [1.91, 1.91, 1.91, 1.95, 1.97]}, "by_charge": {"+2": {"nearest_atoms_Å": {"O": [1.84, 1.84, 1.84, 1.85, 1.89]}, "guest_off_its_site_Å": 0.03, "largest_move_of_a_host_atom_Å": 0.11, "the_cell's_moment_μB": 4, "moment_on_the_guest_μB": 2.42, "highest_filled_orbital": {"eV": -0.3, "percent_on_the_guest": 5}, "lowest_empty_orbital": {"eV": 0.01, "percent_on_the_guest": 46}}, "+1": {"nearest_atoms_Å": {"O": [1.83, 1.86, 1.88, 1.88, 1.9]}, "guest_off_its_site_Å": 0.05, "largest_move_of_a_host_atom_Å": 0.09, "the_cell's_moment_μB": 3, "moment_on_the_guest_μB": 2.28, "highest_filled_orbital": {"eV": -0.12, "percent_on_the_guest": 40}, "lowest_empty_orbital": {"eV": 0.49, "percent_on_the_guest": 67}}, "0": {"is_settled": false, "nearest_atoms_Å": {"O": [1.87, 1.91, 1.91, 1.91, 1.94]}, "guest_off_its_site_Å": 0.06, "largest_move_of_a_host_atom_Å": 0.09, "the_cell's_moment_μB": 2, "moment_on_the_guest_μB": 1.85, "highest_filled_orbital": {"eV": 0.42, "percent_on_the_guest": 63}, "lowest_empty_orbital": {"eV": 1.65, "percent_on_the_guest": 55}}, "-1": {"nearest_atoms_Å": {"O": [2.0, 2.0, 2.0, 2.0, 2.08]}, "guest_off_its_site_Å": 0.09, "largest_move_of_a_host_atom_Å": 0.12, "the_cell's_moment_μB": 3, "moment_on_the_guest_μB": 2.65, "highest_filled_orbital": {"eV": 1.64, "percent_on_the_guest": 87}, "lowest_empty_orbital": {"eV": 2.87, "percent_on_the_guest": 1}}}}, "HSE06": {"moments_and_shares": "Hirshfeld's and Voronoi's, in our DFT code", "nearest_atoms_of_the_replaced_atom_Å": {"O": [1.91, 1.91, 1.91, 1.95, 1.97]}, "by_charge": {"+1": {"nearest_atoms_Å": {"O": [1.81, 1.86, 1.87, 1.88, 1.89]}, "guest_off_its_site_Å": 0.04, "largest_move_of_a_host_atom_Å": 0.1, "the_cell's_moment_μB": 3, "moment_on_the_guest_μB": 2.54, "highest_filled_orbital": {"eV": -0.22, "percent_on_the_guest": 0}, "lowest_empty_orbital": {"eV": 1.71, "percent_on_the_guest": 33}}, "0": {"nearest_atoms_Å": {"O": [1.86, 1.92, 1.92, 1.92, 1.93]}, "guest_off_its_site_Å": 0.04, "largest_move_of_a_host_atom_Å": 0.08, "the_cell's_moment_μB": 2, "moment_on_the_guest_μB": 1.9, "highest_filled_orbital": {"eV": 0.02, "percent_on_the_guest": 17}, "lowest_empty_orbital": {"eV": 3.11, "percent_on_the_guest": 51}}, "-1": {"nearest_atoms_Å": {"O": [2.01, 2.02, 2.02, 2.02, 2.1]}, "guest_off_its_site_Å": 0.1, "largest_move_of_a_host_atom_Å": 0.14, "the_cell's_moment_μB": 3, "moment_on_the_guest_μB": 2.69, "highest_filled_orbital": {"eV": 1.04, "percent_on_the_guest": 73}, "lowest_empty_orbital": {"eV": 4.19, "percent_on_the_guest": 1}}}}, "DD-RSH-CAM": {"moments_and_shares": "Hirshfeld's and Voronoi's, in our DFT code", "nearest_atoms_of_the_replaced_atom_Å": {"O": [1.91, 1.91, 1.91, 1.95, 1.96]}, "by_charge": {"+4": {"is_settled": false, "nearest_atoms_Å": {"O": [1.81, 1.81, 1.85, 1.96, 2.47]}, "guest_off_its_site_Å": 0.26, "largest_move_of_a_host_atom_Å": 0.43, "the_cell's_moment_μB": 2, "moment_on_the_guest_μB": 3.36, "highest_filled_orbital": {"eV": 0.11, "percent_on_the_guest": 1}, "lowest_empty_orbital": {"eV": 3.79, "percent_on_the_guest": 3}}, "+1": {"is_settled": false, "nearest_atoms_Å": {"O": [1.82, 1.83, 1.87, 1.89, 2.58]}, "guest_off_its_site_Å": 0.27, "largest_move_of_a_host_atom_Å": 0.36, "the_cell's_moment_μB": 3, "moment_on_the_guest_μB": 3.36, "highest_filled_orbital": {"eV": -0.15, "percent_on_the_guest": 0}, "lowest_empty_orbital": {"eV": 3.99, "percent_on_the_guest": 3}}, "0": {"is_settled": false, "nearest_atoms_Å": {"O": [1.85, 1.93, 1.93, 1.98, 2.0]}, "guest_off_its_site_Å": 0.05, "largest_move_of_a_host_atom_Å": 0.04, "the_cell's_moment_μB": 4, "moment_on_the_guest_μB": 3.42, "highest_filled_orbital": {"eV": -0.03, "percent_on_the_guest": 1}, "lowest_empty_orbital": {"eV": 5.5, "percent_on_the_guest": 17}}, "-1": {"is_settled": false, "nearest_atoms_Å": {"O": [2.03, 2.03, 2.03, 2.03, 2.1]}, "guest_off_its_site_Å": 0.08, "largest_move_of_a_host_atom_Å": 0.15, "the_cell's_moment_μB": 3, "moment_on_the_guest_μB": 2.79, "highest_filled_orbital": {"eV": 0.57, "percent_on_the_guest": 17}, "lowest_empty_orbital": {"eV": 5.66, "percent_on_the_guest": 1}}}}}, "structure": {"host": {"relaxed_in": "r²SCAN", "relaxed_by": "our DFT code", "cell": {"a": 3.311, "c": 25.765}, "sites": [["Zn", "3a", 0, 0, 0], ["In", "3a", 0, 0, 0.2157], ["Ga", "3a", 0, 0, 0.4317], ["O", "3a", 0, 0, 0.0977], ["O", "3a", 0, 0, 0.3553], ["O", "3a", 0, 0, 0.5074], ["O", "3a", 0, 0, 0.9235]], "starting_structure": "a calculated one from the Materials Project"}, "defect_in_r²SCAN": {"supercell_vectors_Å": [[-4.966, -8.601, 0.0], [4.966, -8.601, 0.0], [-1.655, -4.779, 8.588]], "the_16_nearest_atoms_from_the_guest_by_charge_Å": {"+2": [["O", -0.01, 0.01, 1.84], ["O", 0.0, -1.84, -0.05], ["O", 1.6, 0.92, -0.05], ["O", -1.6, 0.93, -0.08], ["O", 0.0, 0.0, -1.89], ["Zn", 0.0, -1.92, -2.56], ["Zn", 1.67, 0.96, -2.57], ["Zn", -1.67, 0.96, -2.57], ["Ga", -1.68, -2.86, -0.02], ["Ga", 1.68, -2.87, -0.01], ["Ga", 1.64, 2.89, -0.02], ["Ga", 3.32, -0.02, -0.01], ["Ga", -1.65, 2.89, -0.02], ["Ga", -3.33, -0.02, -0.02], ["In", -0.01, -1.93, 3.04], ["In", 1.67, 0.97, 3.04]], "+1": [["O", -1.59, 0.91, -0.04], ["O", 0.03, -0.02, 1.86], ["O", 1.65, 0.9, -0.04], ["O", 0.04, -1.88, -0.05], ["O", 0.03, -0.02, -1.9], ["Zn", -1.63, 0.94, -2.58], ["Zn", 1.69, 0.93, -2.54], ["Zn", 0.03, -1.94, -2.53], ["Ga", -1.62, 2.87, -0.02], ["Ga", -3.3, -0.04, -0.02], ["Ga", 1.68, 2.85, -0.02], ["Ga", -1.63, -2.89, -0.02], ["Ga", 3.34, -0.03, -0.01], ["Ga", 1.7, -2.88, -0.01], ["In", -1.64, 0.95, 3.03], ["In", 0.03, -1.95, 3.01]], "0, not settled": [["O", 0.0, 0.0, 1.87], ["O", 1.65, 0.96, -0.08], ["O", 0.0, -1.91, -0.08], ["O", -1.66, 0.96, -0.09], ["O", 0.0, 0.0, -1.94], ["Zn", -1.65, 0.95, -2.55], ["Zn", 1.64, 0.95, -2.56], ["Zn", 0.0, -1.9, -2.56], ["Ga", 1.65, -2.86, -0.06], ["Ga", 3.31, 0.0, -0.06], ["Ga", 1.65, 2.87, -0.06], ["Ga", -1.66, -2.86, -0.06], ["Ga", -1.65, 2.87, -0.06], ["Ga", -3.31, 0.0, -0.06], ["In", -1.67, 0.96, 2.95], ["In", 1.66, 0.97, 2.96]], "-1": [["O", -0.01, -1.99, 0.08], ["O", 1.72, 1.01, 0.08], ["O", 0.0, 0.0, -2.0], ["O", -1.73, 1.0, 0.08], ["O", 0.0, 0.0, 2.08], ["Zn", -1.66, 0.96, -2.42], ["Zn", 1.66, 0.97, -2.44], ["Zn", -0.01, -1.92, -2.44], ["Ga", 1.64, -2.86, 0.08], ["Ga", 3.3, 0.01, 0.08], ["Ga", -1.66, -2.87, 0.09], ["Ga", 1.66, 2.87, 0.09], ["Ga", -3.31, 0.01, 0.09], ["Ga", -1.66, 2.87, 0.09], ["In", -0.01, -1.9, 3.06], ["In", 1.64, 0.96, 3.06]]}}}, "notes": {"on all the methods": ["Charges from +4 to −2 were calculated, in a supercell of 63 atoms whose images lie 9.9 Å apart. There, at one mean-value k-point, away from Γ, VASP relaxed 65 defect structures with PBEsol, and then, with r²SCAN, the best at each charge that the defect held. A relaxation stops, often at its first step in the second functional, once it is predicted to gain under 4 meV more in the first or 8 meV in the second (16 after its first step), and that gain is counted. One that runs out of steps may have up to 50 meV left. The size correction (after Kumagai and Oba) uses a static permittivity of 9.4 to 13.0 by axis. Of the structures in PBEsol, 24 began from random distortions, at charges of +2, +1, 0 and −1. Where PBEsol left other forms near the best there, the lowest few were relaxed in r²SCAN too. That stage found no clearly lower state that is counted.", "With r²SCAN, VASP also ran the states that are stable or nearly so in a larger supercell, of 175 atoms whose images lie 12.8 Å apart, but at a charge of +2, a carrier that was held in the first cell didn't stay localised there by our test, which can be too strict. So they all keep the first cell's energies, of which that state's is less sure than usual.", "An electron that might trap itself beside it wasn't sought.", "Only the nearest neighbours are listed, so longer bonds may be left out.", "Every value leaves out spin–orbit coupling, which in r²SCAN narrows the host's gap by 0.02 eV (1%).", "The host was relaxed with its symmetry kept. On a coarser k-mesh that both codes took, VASP's gap with the supercell's PAW files differs from our DFT code's in HSE06 by −0.051 eV (−1.7%), and in DD-RSH-CAM by −0.065 eV (−1.5%). The conduction-band bottom is set by our DFT code's gap, so depths below it from VASP's cells would change by as much against VASP's own.", "DD-RSH-CAM's share of exact exchange comes from the electronic permittivity in r²SCAN, and wasn't made self-consistent. Fitted to the screening in the random-phase approximation on r²SCAN's bands, its inverse range is 1.45 Å⁻¹.", "The search can still miss a lower structure. In 91 settled defects of a random sample, twelve further random starting structures at each charge that they held lowered the least energy at some Fermi level by over 0.1 eV in 11, in r²SCAN's first supercell. The median of those falls was 0.4 eV (17% of the gap), and the largest 1.9 eV. Counting unstable charges too, 27 of 424 states fell by over 0.1 eV. This record's values include no such further random structures.", "To scale any error here, 0.1 eV is 3.3% of this crystal's gap in HSE06. The tests and other runs of ours that the methods' notes cite mostly used earlier builds of the programs."], "on r²SCAN": ["At a charge of +4, HSE06's search found another spin lower, by up to 2.21 eV. That may not have been run or counted in r²SCAN, so its energy there may be too high, and a level wrong or missing.", "Aligned by the mean electrostatic potential, HSE06's valence-band top lies 0.96 eV below r²SCAN's, and its conduction-band bottom 0.32 eV above r²SCAN's, whose gap is 1.76 eV with the supercell's settings. Unless it is said below, a deep level stays put while those edges move, so its depth changes by that edge's shift.", "At a charge of 0, with two unpaired electrons and 85% of the atoms' spin on one Co, it has 5 O at 1.87 to 1.94 Å, where Ga had 5 O at 1.91 to 1.97 Å. At a charge of −1, with three unpaired electrons and 91% of the atoms' spin on one Co, it has 5 O at 2.00 to 2.08 Å, where Ga had 5 O at 1.91 to 1.97 Å. At a charge of +1, with three unpaired electrons and 76% of the atoms' spin on one Co, it has 5 O at 1.83 to 1.90 Å, where Ga had 5 O at 1.91 to 1.97 Å. At a charge of +2, with four unpaired electrons and 63% of the atoms' spin on one Co, it has 5 O at 1.84 to 1.89 Å, where Ga had 5 O at 1.91 to 1.97 Å.", "These energies put the crystal 22 meV per atom above its competing phases of other formulas, which is within the functional's error, so it is taken as level with them, which narrows the chemical potentials' range or fixes them.", "At a charge of +1 the defect can capture an electron from the conduction-band bottom, which frees 1.85 eV. The atoms then move, by 1.2 amu^½ Å in mass-weighted distance, and give 1.07 eV to phonons, so the emission peaks at 0.78 eV. Of that relaxation, 0.29 eV is the correction for the cell's size, mostly for the ions' polarisation beyond it. The motion and its forces are only those within the cell. By the forces that set off that motion, the phonons' mean energy is 50 meV, and so the Huang–Rhys factor is 22. That makes the band 0.54 eV wide at half its height in the cold, and 0.63 eV at 300 K. The two states' parabolas cross 0.14 eV up, which is the classical barrier to capture without light. Any error in HSE06's gap passes into these energies. Stiff modes rule the phonons' mean energy, so the Huang–Rhys factor is a lower bound. This isn't the light of a transition within Co's own d or f shells, which wasn't calculated. In our tests of an earlier version of this method in GaN, emission peaks were 0.15 to 0.9 eV too low, or 4 to 26% of its gap.", "Where Co has a partly filled d or f shell, its levels are less sure, since r²SCAN misplaces such a shell. The spin isn't settled, since with four unpaired electrons the charge of 0 lies only about 0.12 eV higher than with two.", "No formation energy is given at a charge of +4 or −2, where the spin that lay lowest in PBEsol had some of its charge in a band, so that the one that was kept may be an excited state.", "O₂ is taken as no richer than at 1000 K and 1 bar, and all else is at 0 K. With the Fermi level less than 0.39 eV above the valence-band top its energy is below zero, so it would form until it had pushed the Fermi level back.", "The level (+2/+1) lies inside r²SCAN's own valence band, and would leave the gap if it moved with that edge to HSE06's. HSE06 often makes so wide a gap too narrow, by a few tenths of an eV or, in the widest, by over 2 eV, so levels may lie further from one edge or both than is given, and one just inside the true gap may be missed. The edges' error also passes into the formation energies of charged states, and of those with a shallow or localised carrier.", "The chemical potentials rest on energies at 0 K in r²SCAN, by our DFT code, of the elements, the host and any competing phases, each relaxed within its symmetry and searched for lower magnetic states in small cells. Those phases were picked from lists of known and predicted crystals by earlier calculations and learned potentials' estimates, so one may have been missed. Unmeasured cells that seem to be only the host with a little of the guest weren't counted.", "The formation energy depends only on the difference between the two chemical potentials, and other pairs may give the same.", "The potentials depend on a compound of which our lists have no measured structure. If it isn't really so stable, the defect would usually cost less."], "on HSE06": ["Our DFT code then relaxed the perfect cell and 13 of the defect's structures in HSE06, on the same lattice. The perfect cell's atoms moved by up to 0.01 Å, which gained 0.02 eV, and the defect's structures were given the same moves beforehand. The valence-band top and the gap of 3.06 eV are HSE06's by our DFT code for the crystal's own cell, whose atoms were relaxed likewise, but on a k-mesh and with its symmetry kept. That widened the gap by 0.03 eV.", "At each structure's end our DFT code searched for a lower electronic state, with the net spin free. The atoms were held in that search, so it can miss a state that is lower only once they have moved. At a charge of +4 the state that counts is that search's, with two unpaired electrons, and lies 2.21 eV below the state with no net spin from which the search began, which is part of its gain on relaxing. At a charge of −2 it found a state 2.01 eV lower, with a net moment of 4.0 μB, which isn't counted, since a carrier is in a band or a wide orbital there, which gains too much by exchange with itself in so small a cell.", "At a charge of +2 the defect was also relaxed from the structure and spin that it has in DD-RSH-CAM, which gave the state that counts, whose gain on relaxing is from there. At a charge of +1 the defect was also relaxed from the structure and spin that it has in DD-RSH-CAM, which gave no clearly lower state that it holds tightly. At a charge of 0 the defect was also relaxed from the structure and spin that it has in DD-RSH-CAM, which gave no clearly lower state that it holds tightly.", "As the Fermi level rises through the gap, the defect's charge goes from +1 to 0, then −1. (+1/0) lies 0.59 eV above the valence-band top and 2.46 eV below the conduction-band bottom. (0/−1) lies 2.06 eV above the valence-band top and 1.00 eV below the conduction-band bottom.", "Counting from the valence-band top, the study from r²SCAN's energies, in HSE06's gap of 3.03 eV on r²SCAN's structure, has (+2/+1) at 0.45 eV; (+1/0) at 1.17 eV; (0/−1) at 2.48 eV.", "At a charge of 0, with two unpaired electrons and 86% of the atoms' spin on one Co, it has 5 O at 1.86 to 1.93 Å, where Ga had 5 O at 1.91 to 1.97 Å. At a charge of +1, with three unpaired electrons and 78% of the atoms' spin on one Co, it has 5 O at 1.81 to 1.89 Å, where Ga had 5 O at 1.91 to 1.97 Å. At a charge of −1, with three unpaired electrons and 90% of the atoms' spin on one Co, it has 5 O at 2.01 to 2.10 Å, where Ga had 5 O at 1.91 to 1.97 Å.", "The defect's own relaxation in HSE06 gained 2.41 eV at +4, 0.35 eV at +2, 0.02 eV at +1, 0.02 eV at 0, 0.03 eV at −1 and 0.09 eV at −2.", "At a charge of −1 the defect can capture a hole from the valence-band top, which frees 2.06 eV. The atoms then move, by 1.8 amu^½ Å in mass-weighted distance, and give 1.10 eV to phonons, so the emission peaks at 0.96 eV. Of that relaxation, 0.33 eV is the correction for the cell's size, mostly for the ions' polarisation beyond it. The motion and its forces are only those within the cell. By the forces that set off that motion, the phonons' mean energy is 61 meV, and so the Huang–Rhys factor is 18. That makes the band 0.61 eV wide at half its height in the cold, and 0.67 eV at 300 K. The two states' parabolas cross 0.21 eV up, which is the classical barrier to capture without light. Any error in HSE06's gap passes into these energies. Stiff modes rule the phonons' mean energy, so the Huang–Rhys factor is a lower bound. This isn't the light of a transition within Co's own d or f shells, which wasn't calculated. This hybrid's light, as it's calculated here, wasn't checked against measurement.", "Where Co has a partly filled d or f shell, its levels are less sure, since its starting structures and spins come from semilocal functionals, and a hybrid too can misplace such a shell.", "HSE06 often makes so wide a gap too narrow, by a few tenths of an eV or, in the widest, by over 2 eV, so levels may lie further from one edge or both than is given, and one just inside the true gap may be missed."], "on DD-RSH-CAM": ["Our DFT code then relaxed the perfect cell and 13 of the defect's structures in DD-RSH-CAM, on the same lattice. The perfect cell's atoms moved by up to 0.02 Å, which gained 0.06 eV, and the defect's structures were given the same moves beforehand. The valence-band top and the gap of 4.49 eV are DD-RSH-CAM's by our DFT code for the crystal's own cell, whose atoms were relaxed likewise, but on a k-mesh and with its symmetry kept. That widened the gap by 0.06 eV. DD-RSH-CAM's share of exact exchange falls from 100% at short range to 24% at long range, which is the inverse of the crystal's electronic permittivity, and is half way between at 0.3 Å.", "A charge of +4 isn't counted, since its last carriers may belong to the host, and stay near the defect only in so small a cell. But it may be a real state of the defect.", "At each structure's end our DFT code searched for a lower electronic state, with the net spin free. The atoms were held in that search, so it can miss a state that is lower only once they have moved. At a charge of 0 the state that counts is that search's, with four unpaired electrons, and lies 0.81 eV below the state with two unpaired electrons from which the search began, which is part of its gain on relaxing. At a charge of −2 it found a state 3.65 eV lower, with a net moment of 4.0 μB, which isn't counted, since a carrier is in a band or a wide orbital there, which gains too much by exchange with itself in so small a cell.", "At a charge of +4 the defect was also relaxed from the structure and spin that it has in HSE06, which gave no clearly lower state that it holds tightly. At a charge of +1 the defect was also relaxed from the structure and spin that it has in HSE06, which gave no clearly lower state that it holds tightly. At a charge of 0 the defect was also relaxed from the structure and spin that it has in HSE06, which gave no clearly lower state that it holds tightly.", "As the Fermi level rises through the gap, the defect's charge seems to go from +4 to +1, then 0, then −1. (+4/+1) isn't settled: at a charge of +3, a further electron may well be held like the one before it, but this method can't show by how much. Whatever that state's energy, the charges +4 and +2 cross 1.45 eV above the valence-band top and 3.04 eV below the conduction-band bottom. The charge of +1 may not be stable at all, since the state at a charge of +3 may lie lower. (+1/0) isn't settled, and came out 1.35 eV above the valence-band top and 3.13 eV below the conduction-band bottom. (0/−1) isn't settled, and came out 3.11 eV above the valence-band top and 1.37 eV below the conduction-band bottom.", "Counting from the valence-band top, the study from r²SCAN's energies, in HSE06's gap of 3.0 eV, has (+2/+1) at 0.45 eV; (+1/0) at 1.17 eV; (0/−1) at 2.48 eV. That puts (+2/+1) 2.58 eV, (+1/0) 1.85 eV and (0/−1) 0.54 eV below HSE06's conduction-band bottom.", "At a charge of 0, with four unpaired electrons and 85% of the atoms' spin on one Co, it has 5 O at 1.85 to 2.00 Å, where Ga had 5 O at 1.91 to 1.96 Å. At a charge of +1, with three unpaired electrons and 69% of the atoms' spin on one Co, it has 4 O at 1.82 to 1.89 Å, where Ga had 5 O at 1.91 to 1.96 Å (of which 1 O is now 2.58 Å away), and lies 0.3 Å off the site. At a charge of −1, with three unpaired electrons and 93% of the atoms' spin on one Co, it has 5 O at 2.03 to 2.10 Å, where Ga had 5 O at 1.91 to 1.96 Å. At a charge of +4, with two unpaired electrons and 43% of the atoms' spin on one Co, it has 4 O at 1.81 to 1.96 Å, where Ga had 5 O at 1.91 to 1.96 Å (of which 1 O is now 2.47 Å away), and lies 0.3 Å off the site.", "The defect's own relaxation in DD-RSH-CAM gained 3.19 eV at +4, 1.23 eV at +2, 0.72 eV at +1, 0.85 eV at 0, 0.05 eV at −1 and 0.03 eV at −2.", "The following capture's numbers are only for information, and aren't settled, since its level isn't. At a charge of −1 the defect can capture a hole from the valence-band top, which frees 3.11 eV. The atoms then move, by 1.6 amu^½ Å in mass-weighted distance, and give 1.21 eV to phonons, so the emission peaks at 1.90 eV. Of that relaxation, 0.35 eV is the correction for the cell's size, mostly for the ions' polarisation beyond it. The motion and its forces are only those within the cell. By the forces that set off that motion, the phonons' mean energy is 71 meV, and so the Huang–Rhys factor is 17. That makes the band 0.69 eV wide at half its height in the cold, and 0.74 eV at 300 K. The two states' parabolas cross 0.75 eV up, which is the classical barrier to capture without light. Any error in DD-RSH-CAM's gap passes into these energies.", "Where Co has a partly filled d or f shell, its levels are less sure, since its starting structures and spins come from semilocal functionals, and a hybrid too can misplace such a shell. ", "These further numbers aren't settled. By DD-RSH-CAM's own states, at +4, +2, +1, 0, −1 and −2, (+4/+1) lies 1.20 eV above the valence-band top.", "In our tests on oxides of Zn, Cd or main-group metals, DD-RSH-CAM's gap was usually wider than the measured one, in nine of them by 0.7 eV on average. So this gap may be too wide, and levels may lie nearer one edge or both than is given.", "The search can miss holes that are trapped on separate anions, and the hybrid was given a further start for them only where its notes say so, on one choice of atoms. So a state with several holes may lie lower than any here, by some tenths of an eV or more, which would move or add levels on the valence band's side.", "No charge more positive than +4 was calculated, though it may reach one, so a level may be missing, and the formation energy too high."]}, "run_times": ["HSE06 single point, with a search for lower states, in our DFT code (63 atoms): 171 s on 8 vCPUs (AMD EPYC).", "HSE06 relaxation, with a search for lower states, in our DFT code (63 atoms): 124 s on 8 vCPUs (AMD EPYC).", "HSE06 band edges of the host in our DFT code (7 atoms): 11 s on 16 vCPUs (AMD EPYC).", "HSE06 relaxation of the host's own cell in our DFT code (7 atoms): 36 s on 8 vCPUs (AMD EPYC).", "HSE06 band edges of the host in our DFT code (7 atoms): 19 s on 8 vCPUs (AMD EPYC).", "HSE06 relaxation, with a search for lower states, in our DFT code, 7 runs (63 atoms): 15 to 45 s each on one H200.", "HSE06 relaxation, with a search for lower states, in our DFT code, 7 runs (63 atoms): 32 to 90 s each on one H100.", "DD-RSH-CAM single point, with a search for lower states, in our DFT code (63 atoms): 296 s on 8 vCPUs (AMD EPYC).", "DD-RSH-CAM relaxation, with a search for lower states, in our DFT code (63 atoms): 214 s on 8 vCPUs (AMD EPYC).", "DD-RSH-CAM band edges of the host in our DFT code (7 atoms): 19 s on 16 vCPUs (AMD EPYC).", "DD-RSH-CAM relaxation of the host's own cell in our DFT code (7 atoms): 60 s on 8 vCPUs (AMD EPYC).", "DD-RSH-CAM band edges of the host in our DFT code (7 atoms): 63 s on 8 vCPUs (Intel Xeon).", "DD-RSH-CAM relaxation, with a search for lower states, in our DFT code, 7 runs (63 atoms): 20 to 193 s each on one H100.", "DD-RSH-CAM relaxation, with a search for lower states, in our DFT code, 7 runs (63 atoms): 50 to 135 s each on one H200.", "HSE06 single point, with a search for lower states, in our DFT code (63 atoms): 27 s on one H200.", "DD-RSH-CAM single point, with a search for lower states, in our DFT code (63 atoms): 75 s on one H100.", "HSE06 single point of a reference in our DFT code, 2 runs (2 to 4 atoms): 37 to 372 s each on 8 vCPUs (AMD EPYC).", "r²SCAN single point, with a search for lower states, in our DFT code, 5 runs (63 atoms): 30 to 120 s each on 8 vCPUs (AMD EPYC).", "r²SCAN single point of a reference in our DFT code, 2 runs (2 to 4 atoms): 4 to 17 s each on 8 vCPUs (AMD EPYC)."]}